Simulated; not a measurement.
{"formula": "BaCuSeF", "space_group": "P4/nmm", "property": "band gap", "method": {"name": "HSE06, without phonons or spin–orbit coupling, but for the values that name the coupling", "program": "dft", "known_error": "In our tests on 80 compounds of Cu or Ag, HSE06 missed the measured gap by 0.35 eV on average, and was usually too narrow."}, "values": {"band_gap_eV": 2.55, "gap_type": "direct", "valence_top_at": "Γ", "conduction_bottom_at": "Γ", "least_direct_gap_eV": 2.55, "band_gap_with_spin_orbit_eV": 2.5}, "measured": ["The measured optical gap is 3 eV, at about 300 K, taken here to be of the form with space group P4/nmm (quoted by Woods-Robinson et al., arXiv:1910.08153, 2019).", "A measured optical gap includes the effect of vibrations, which usually narrow it, by as much as 1 eV in the widest gaps. The exciton's binding lowers it too, and only some calculations include that. It can lie above a calculated one where the gap is indirect or forbidden, or where it is read from a Tauc plot, which depends on the kind of transition that is assumed.", "Measured: band gap 3.0 eV (P4/nmm, 298 K, bulk, undoped).", "Measured: band gap 3.0 eV (optical measurement).", "Measured: band gap 3.0 eV (298 K, bulk sample, undoped)."], "structure": {"origin_choice": 2, "cell": {"a": 4.221, "c": 9.174}, "sites": [["Ba", "2c", 0.25, 0.25, 0.3289], ["Cu", "2a", 0.75, 0.25, 0], ["Se", "2c", 0.25, 0.25, 0.8484], ["F", "2b", 0.75, 0.25, 0.5]], "relaxed_in": "r²SCAN", "starting_structure": "a calculated one from the Materials Project"}, "ground_state": {"method": "r²SCAN", "program": "dft", "energy_above_hull_meV_per_atom": 0, "band_gap_eV": 1.73, "magnetic_order": "none"}, "notes_on_the_results": {"notes": ["The gap with spin–orbit coupling is HSE06's, less the 0.05 eV that the coupling takes from the gap in r²SCAN on this structure."]}, "run_times": {"this_property": ["HSE06 single point (8 atoms, 64 k-points): 13 s on 16 vCPUs (AMD EPYC).", "r²SCAN+SOC single point with band energies (8 atoms, 64 k-points, with a search for the band edges): 27 s on 16 vCPUs (AMD EPYC).", "Together these used 11 vCPU-minutes.", "Of these, the runs added for a study of the band edges with spin–orbit coupling used 7.2 vCPU-minutes."]}}